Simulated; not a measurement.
{"formula": "Cd4TeSe3", "space_group": "P-43m", "property": "point defect", "of": {"defect": "In on Cd's site"}, "method": {"name": "HSE06 supercell at one k-point, with the atoms relaxed from where r²SCAN+rVV10 left them after a search in PBEsol, and corrected for its size, with r²SCAN+rVV10's changes of energy in a larger supercell of 96 atoms", "program": "VASP 6.6.1, with our DFT code for the band gap and the permittivities, and pydefect 0.10.1 for the correction", "known_error": "Twenty donors' levels were 0.13 eV from measured ones on average, but the eight deeper than 0.1 eV were 0.3 off and the worst 1.2; those tests had no larger supercell and no relaxation in the hybrid."}, "notes": ["Charges from +1 to −1 were calculated, in a supercell of 48 atoms whose images lie 10.7 Å apart. There, at one mean-value k-point, away from Γ, VASP relaxed ten defect structures with PBEsol, and then, with r²SCAN+rVV10, the best at each charge that the defect held. A relaxation stops, often at its first step in the second functional, once it is predicted to gain under 4 meV more in the first or 8 meV in the second, and that gain is counted. One that runs out of steps may have up to 50 meV left. The size correction (after Kumagai and Oba) uses a static permittivity of 10.2.", "A DX centre isn't ruled out, since the search has missed that deep state of charge −1 in other such donors. Only the nearest neighbours are listed, so longer bonds may be left out.", "A shallow level's depth isn't the hybrid's own, since the model takes its mass and permittivity from the study in r²SCAN.", "The remaining notes are on the crystal's structure and ground state.", "Without spin–orbit coupling, a narrow gap in r²SCAN+rVV10 of a compound of Sb, Te, Hg or Tl can be too wide as well as too narrow.", "With spin–orbit coupling a gap in r²SCAN+rVV10 is usually too narrow, so it needn't be nearer the real one than the gap without."], "caution": "Some of these results are doubtful; see the notes after them.", "structure": {"cell": {"a": 6.206}, "sites": [["Cd", "4e", 0.2589, 0.2589, 0.2589], ["Te", "1a", 0, 0, 0], ["Se", "3c", 0, 0.5, 0.5]], "relaxed_in": "r²SCAN+rVV10", "starting_structure": "an ordered model of a disordered alloy, made by putting other elements into a structure from the Materials Project or the Crystallography Open Database and relaxing it with the learned potential PET-OMat"}, "values": {"host_band_gap_eV": 1.42, "stable_charges": [1, 0], "further_charges_may_be_stable": true, "transition_levels": [{"charges": "+1/0", "above_valence_band_eV": 1.41, "below_conduction_band_eV": 0.01, "kind": "shallow donor"}]}, "ground_state": {"method": "r²SCAN+rVV10", "program": "our DFT code", "energy_above_hull_meV_per_atom": 11, "magnetic_order": "none"}, "notes_on_the_results": {"notes": ["VASP then relaxed the perfect cell and three of the defect's structures in HSE06, on the same lattice but without dispersion forces. The perfect cell's atoms moved by up to 0.01 Å, which gained 0.00 eV, and the defect's structures were given the same moves beforehand. The valence-band top is the perfect cell's highest level, moved by r²SCAN's step from its k-point to the true top. The gap of 1.42 eV is HSE06's by our DFT code on r²SCAN's structure, plus the 0.02 eV by which relaxing widened it at the cell's k-point. These values leave out spin–orbit coupling, which narrows the ground state's gap by 0.16 eV.", "With r²SCAN+rVV10, VASP also relaxed the states that are stable or nearly so in a larger supercell, of 96 atoms whose images lie 15.2 Å apart, and corrected them likewise. That changed their energies by 0.00 eV at +1. HSE06 wasn't run in that cell, and its energies at those charges are given the same changes.", "As the Fermi level rises through the gap, the defect's charge goes from +1 to 0. (+1/0) is shallow: no deeper state of its electron was found, and a hydrogen-like model with a calculated band mass of 0.11 free-electron masses binds it by roughly 0.014 eV. No negative state was found to be stable in the gap.", "Counting from the valence-band top, the study from r²SCAN+rVV10's energies, in HSE06's gap of 1.40 eV on r²SCAN's structure, has (+1/0) shallow, about 0.014 eV from the conduction-band bottom by a hydrogen-like model.", "At a charge of +1, it has 3 Se at 2.62 Å and 1 Te at 2.77 Å, where Cd had 3 Se at 2.66 Å and 1 Te at 2.78 Å.", "The defect's own relaxation in HSE06 gained 0.00 eV at +1, 0.01 eV at 0 and 0.00 eV at −1.", "Another form of this crystal is 3 meV per atom lower, so this one may be unstable to a distortion that this supercell can't hold."]}, "run_times": {"this_property": ["Our DFT code, r²SCAN single point, 2 runs (8 atoms): 8 s (54 k-points) and 12 s (256 k-points) on 4 vCPUs (AMD EPYC).", "Our DFT code, r²SCAN single point with band energies, 3 runs (8 atoms, 5×5×5 k-mesh): from 9 s (bands at 2 k-points) to 17 s (bands at 36 k-points) on 4 vCPUs (AMD EPYC), summing to 36 s.", "Our DFT code, HSE06 single point with band energies (8 atoms, 54 k-points, bands at 1 k-point): 26 s on 16 vCPUs (AMD EPYC).", "Our DFT code, r²SCAN DFPT Γ-point phonons, permittivity and Born charges with their ground state (8 atoms, 5×5×5 k-mesh, 7×7×7 k-mesh for the density and further k-points of its own for the field's response): 76 s on 16 vCPUs (AMD EPYC).", "pydefect, finite-size charge corrections, 18 runs: 2 to 3 s each on 4 vCPUs, summing to 41 s.", "Its runs, timed or not, include those on the perfect crystal, and the semilocal search for the defect's structures."]}}